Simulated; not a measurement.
{"formula": "Ca3Mg2Ni2As4", "space_group": "P-3m1", "property": "magnetic ground state among collinear orders", "method": {"name": "r²SCAN", "program": "dft", "known_error": "On metals of V to Ni other than oxides and halides in our tests, it told rightly whether a magnet has a net moment or is an antiferromagnet in 82 of 96, made strong magnets' net moments 14% too large on average, and gave moments to 13 of 22 that have no magnetic order. Its competing phases and elements may have used any of our builds. Put on one zero, their energies agreed within 0.13 meV per atom in nine of ten, but about one magnetic run in fifty ended in another state."}, "notes": ["The moments are spins alone, and a site's is that within a sphere whose radius is about 0.4 of its atom's shortest bond.", "A label such as As1 counts that element's sites, in the structure's order.", "Moments that are too large can reverse the polarisation's sign, as they do in iron.", "In our tests r²SCAN made most magnetic metals' net moments too large, a few by over half. A weak moment can be several times too large, and even a large one may not be real."], "caution": "Some of these results are doubtful; see the notes after them.", "structure": {"cell": {"a": 4.139, "c": 15.462}, "sites": [["Ca", "1a", 0, 0, 0], ["Ca", "2c", 0, 0, 0.2628], ["Mg", "2d", "1/3", "2/3", 0.4389], ["Ni", "2d", "1/3", "2/3", 0.8684], ["As", "2d", "1/3", "2/3", 0.1316], ["As", "2d", "1/3", "2/3", 0.6184]], "relaxed_in": "r²SCAN", "starting_structure": "a calculated one from the Alexandria database"}, "values": {"magnetic_order": "ferromagnetic", "kind_of_order_is_decided_in_this_method": false, "net_moment_μB_per_formula_unit": 0.69, "magnetisation_T": 0.035, "site_moments_μB": {"Ni": 0.28, "As1": 0.04}, "spin_polarisation_at_fermi_level_percent": -60, "list_of_orders": [{"order": "spins opposed in none of the Ni–Ni pairs at 4.72 Å and all at 11.64 Å", "energy_meV_per_magnetic_atom": 0.0}, {"order": "parallel spins", "energy_meV_per_magnetic_atom": 0}, {"order": "spins opposed in all of the Ni–Ni pairs at 4.72 Å and none at 11.64 Å", "energy_meV_per_magnetic_atom": 5.4}, {"order": "spins opposed in all of the Ni–Ni pairs at 4.72 Å and all at 11.64 Å", "energy_meV_per_magnetic_atom": 6.7}]}, "ground_state": {"method": "r²SCAN", "program": "dft", "energy_above_hull_meV_per_atom": 45}, "notes_on_the_results": {"notes": ["By their coarse meshes of k-points, the list's energies can be several meV off.", "The polarisation is averaged over about 0.1 eV, and is negative since it favours the minority spin.", "The magnetic order is undecided, since the lowest states are too close to rank with confidence. One of them has opposed spins and no net moment, and the values are for another. DFT often gives a metal weak moments that the real one lacks, so this one's may not be real.", "This is the lowest state found from ten collinear starts. The list's distances and energies, per Ni, are from rougher runs with fewer k-points, on the structure relaxed from parallel spins. With the full k-points, and relaxed only where that promised a gain, the best other state lies within 0.1 meV per Ni of it. The list leaves out the state without moments, which lies at +11.4."]}}